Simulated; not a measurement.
{"formula": "MnSe2O5", "space_group": "Pbcn", "property": "band gap", "method": {"name": "HSE06, without phonons or spin–orbit coupling", "program": "dft", "known_error": "In our tests on eight chalcogenides of divalent manganese, HSE06 missed the measured gap by 0.3 eV on average, and was about 1 eV too narrow in the one oxide."}, "notes": ["HSE06's band edges were sought on its k-mesh, at points where the ground state's bands lie at or near their edges, and where its own levels pointed to a narrower gap. So a place that symmetry doesn't fix is usually taken from those bands, and is only rough.", "Excitations within a partly filled d shell can absorb light far below this gap.", "Coordinates of k are in the reciprocal axes of the conventional cell.", "The remaining notes are on the crystal's structure and ground state.", "r²SCAN+U can choose the wrong magnetic order, or give one to a crystal that really has none."], "structure": {"cell": {"a": 6.855, "b": 10.656, "c": 6.306}, "sites": [["Mn", "4c", 0, 0.0584, 0.25], ["Se", "8d", 0.1295, 0.3445, 0.0375], ["O", "4c", 0, 0.4288, 0.25], ["O", "8d", 0.1641, 0.0681, 0.546], ["O", "8d", 0.1952, 0.2128, 0.1604]], "relaxed_in": "r²SCAN+U (U = 1.7 eV on Mn)", "starting_structure": "a measured one from the Crystallography Open Database"}, "values": {"band_gap_eV": 3.56, "gap_type": "indirect", "valence_top_at": "zone-boundary point k = (0.5, 0, 0)", "conduction_bottom_at": "Γ", "least_direct_gap_eV": 3.72, "least_direct_gap_at": "near k = (0.24, 0, 0.11)", "sizes_of_the_largest_moments_within_atomic_spheres_μB": {"Mn": 4.29}}, "ground_state": {"method": "r²SCAN+U", "program": "dft", "energy_above_hull_meV_per_atom": 0, "band_gap_eV": 2.62, "magnetic_order": "antiferromagnetic"}, "run_times": {"this_property": ["HSE06 single point with band energies (32 atoms, 18 k-points, bands at 7 k-points, spin-polarised): 4.4 min on 16 vCPUs (Intel Xeon)."]}}